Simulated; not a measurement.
{"formula": "NbB", "space_group": "Cmcm", "property": "relaxed structure and ground state", "method": {"name": "rev-vdW-DF2", "program": "VASP 6.6.1", "in_general": "The crystal is relaxed with density functional theory in VASP, a plane-wave PAW code, using rev-vdW-DF2, a nonlocal van der Waals functional, with spin. DFT starts from a learned potential's guess (PET-MAD or PET-OMat) where that lies near the starting structure, and from the starting structure too where the guess goes far. A few collinear magnetic orders are tried wherever a moment survives, and the relaxation keeps the starting symmetry unless such an order lowers it. All this is at 0 K, for perfectly ordered crystals, without zero-point energy, spin–orbit coupling or a Hubbard U. VASP gives the energies, forces and stresses, and our own optimiser moves the atoms and the cell, with the stress corrected for the finite cutoff."}, "values": {"volume_Å3_per_atom": 11.38, "density_g_per_cm3": 7.56, "formation_energy_eV_per_atom": -0.803, "band_gap_eV": 0.0, "magnetic_order": "none"}, "structure": {"cell": {"a": 3.297, "b": 8.731, "c": 3.163}, "sites": [["Nb", "4c", 0, 0.1456, 0.25], ["B", "4c", 0, 0.4414, 0.25]], "relaxed_in": "rev-vdW-DF2", "starting_structure": "a measured one from the Crystallography Open Database", "before_relaxation": {"space_group": "Cmcm", "cell": {"a": 3.298, "b": 8.724, "c": 3.166}, "sites": [["Nb", "4c", 0, 0.146, 0.25], ["B", "4c", 0, 0.444, 0.25]]}}, "measured": ["Measured at an unlisted temperature: a = 3.298 Å, b = 8.724 Å and c = 3.166 Å (Acta Chemica Scandinavica, 1950; COD 1511254). The relaxed volume is the same. In the measured cell, the relaxed fractional coordinates put every atom within 0.03 Å of its measured place."], "notes_on_the_results": {"notes": ["Relaxed NbB: space group Cmcm, 4 atoms in the primitive cell, 11.38 Å³ per atom, 7.56 g/cm³", "Neighbours: Nb has 7 B (4 at 2.41, 2 at 2.43 and 1 at 2.58 Å) and 10 Nb at 2.92 to 3.30 Å. B has 2 B at 1.88 Å (114° apart) and 7 Nb (4 at 2.41, 2 at 2.43 and 1 at 2.58 Å).", "Formation energy: −0.803 eV per atom, from bcc Nb (space group Im-3m) and α-rhombohedral B (space group R-3m).", "Magnetism: no moments. No lower state came from starting with parallel spins.", "Band gap (rev-vdW-DF2): none, so it is a metal. Its electrons could fill whole bands, but these overlap the next by at least 1.72 eV. The density of states at the Fermi level, averaged over about 0.1 eV, is 0.24 per eV per atom."]}, "run_times": {"this_calculation": ["VASP, rev-vdW-DF2 single point, 3 runs (4 atoms, light settings): from 15 s (480 k-points) to 35 s (480 k-points, spin-polarised) on 16 vCPUs (AMD EPYC), summing to 75 s.", "The learned potential PET-OMat, finite-difference Hessian to precondition DFT's relaxation, 2 runs (4 atoms): 5 s each on 4 vCPUs (AMD EPYC).", "VASP, rev-vdW-DF2 relaxation, 2 runs (4 atoms, 3 steps): 47 s (400 k-points) and 2.0 min (2,304 k-points) on 16 vCPUs (AMD EPYC).", "VASP, rev-vdW-DF2 single point with band energies (4 atoms, 972 k-points, bands at 375 k-points): 57 s on 16 vCPUs (AMD EPYC).", "Together these used 80 vCPU-minutes."]}}